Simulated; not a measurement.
{"formula": "Bi2MgO6", "space_group": "P4_2/mnm", "property": "point defect", "of": {"defect": "interstitial H"}, "method": {"name": "DD-RSH-CAM supercell at one k-point, with the atoms held where r²SCAN left them after a search in PBEsol, and corrected for its size", "program": "VASP 6.6.1, with our DFT code for the band gap and the permittivities, and pydefect 0.10.1 for the correction", "known_error": "Hydrogen's levels were 0.13 eV from measured ones on average in eight semiconductors."}, "notes": ["Those differ slightly, which adds to the error of any difference between the runs, and can by itself fail a check.", "VASP then ran DD-RSH-CAM on two of the defect's structures and on the perfect cell, with the atoms held. Those are the states that were stable in r²SCAN or might become so, and the hybrid hasn't tested any other charge. The valence-band top is the perfect cell's highest level, moved by r²SCAN's step from its k-point to the true top, and the gap of 1.8 eV is DD-RSH-CAM's by our DFT code. These values leave out spin–orbit coupling, which widens the ground state's gap by 0.04 eV. DD-RSH-CAM's share of exact exchange falls from 100% at short range to 17% at long range, which is the inverse of the crystal's electronic permittivity, and is half way between at 0.4 Å.", "The remaining notes are on the crystal's structure and ground state.", "The ground state's two gaps alone don't show whether spin–orbit coupling has inverted the bands."], "caution": "Some of these results are doubtful; see the notes after them.", "structure": {"cell": {"a": 4.843, "c": 9.762}, "sites": [["Bi", "4e", 0, 0, 0.333], ["Mg", "2a", 0, 0, 0], ["O", "4f", 0.3035, 0.3035, 0], ["O", "8j", 0.3075, 0.3075, 0.3344]], "relaxed_in": "r²SCAN", "starting_structure": "a calculated one from the Materials Project"}, "values": {"host_band_gap_eV": 1.84, "stable_charges": [1, 0], "transition_levels": [{"charges": "+1/0", "above_valence_band_eV": 1.82, "below_conduction_band_eV": 0.01, "kind": "shallow donor"}]}, "ground_state": {"method": "r²SCAN", "program": "our DFT code", "energy_above_hull_meV_per_atom": 14, "magnetic_order": "none"}, "notes_on_the_results": {"notes": ["Charges from +1 to −1 were calculated, in a supercell of 72 atoms whose images lie 9.7 Å apart. There, at one mean-value k-point, away from Γ, VASP relaxed eleven defect structures with PBEsol, and then, with r²SCAN, the best at each charge that the defect held. A relaxation stops, often at its first step in the second functional, once it is predicted to gain under 4 meV more in the first or 8 meV in the second, and that gain is counted. One that runs out of steps may have up to 50 meV left. The size correction (after Kumagai and Oba) uses a static permittivity of 12.0 to 16.0 by axis, from our DFT code's perturbation theory with r²SCAN. That functional gives this crystal a direct gap of only 0.10 eV, so the permittivity is a rough one, from a coarse k-mesh that avoids the points of high symmetry.", "As the Fermi level rises through the gap, the defect's charge goes from +1 to 0. (+1/0) is shallow: no deeper state of its electron was found, and a hydrogen-like model with a calculated band mass of 0.18 free-electron masses binds it by roughly 0.012 eV. No negative state was found to be stable in the gap.", "Counting from the valence-band top, the study from r²SCAN's energies, in HSE06's gap of 1.0 eV, has (+1/0) shallow, about 0.012 eV from the conduction-band bottom by a hydrogen-like model.", "At a charge of +1, it has 1 O at 1.01 Å.", "In DD-RSH-CAM some of the charge is in a band at a charge of 0, so that state is left out.", "These further numbers aren't settled. A state at a charge of 0 isn't counted, since some of the charge is in a band. If it is counted, then by DD-RSH-CAM's own states, at +1 and 0, (+1/0) lies 0.46 eV inside the conduction band. The energy of so spread an electron depends on the cell. At its one k-point, the perfect crystal's lowest empty level lies 0.84 eV above the conduction-band bottom, and the electron gains up to 0.31 eV by exchange with itself.", "Only its likeliest places were calculated, so a lower one may have been missed. With so narrow a gap in r²SCAN the bands are far from parabolic, so the band mass is rough, and so is a shallow level's depth. Only the nearest neighbours are listed, so longer bonds may be left out.", "A shallow level's depth isn't the hybrid's own, since the model takes its mass and permittivity from the study in r²SCAN. In our tests on nine oxides of Zn, Cd or main-group metals, DD-RSH-CAM's gap was always wider than the measured one, by 0.7 eV on average. So this gap may be too wide, and levels may lie nearer one edge or both than is given.", "In r²SCAN the crystal's bands meet or nearly do, so its step to the valence-band top is rough.", "The remaining notes are on the crystal's structure and ground state.", "In r²SCAN, a gap as narrow as this crystal's is often half the real one, or less."]}, "run_times": {"this_property": ["Our DFT code, r²SCAN DFPT permittivity and Born charges with their ground state (18 atoms, 192 k-points, further k-points of its own for the field's response): 2.1 min on 16 vCPUs (AMD EPYC).", "Our DFT code, RPA@r²SCAN dielectric matrix at one q-point with its ground state (18 atoms, 4 k-points, 955 empty bands, 150 eV screening cutoff): 23 s on 16 vCPUs (AMD EPYC).", "Our DFT code, DD-RSH-CAM single point (18 atoms, 64 k-points): 50 s on 16 vCPUs (AMD EPYC).", "Our DFT code, HSE06 single point (18 atoms, 64 k-points): 32 s on 16 vCPUs (AMD EPYC).", "Our DFT code, r²SCAN single point with band energies (18 atoms, 72 k-points, bands at 4 k-points): 19 s on 4 vCPUs (Intel Xeon).", "Our DFT code, r²SCAN DFPT permittivity and Born charges with their ground state (18 atoms, 75 k-points): 2.5 min on 16 vCPUs (AMD EPYC).", "Our DFT code, r²SCAN DFPT Γ-point phonons with their ground state (18 atoms, 75 k-points): 15 min on 16 vCPUs (AMD EPYC).", "pydefect, finite-size charge corrections, 12 runs: 3 s each on 4 vCPUs, summing to 36 s.", "Its runs, timed or not, include those on the perfect crystal, and the semilocal search for the defect's structures."]}}